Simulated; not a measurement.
{"formula": "Ba3Ge2Sb2", "space_group": "Immm", "property": "plasma frequency and Fermi velocity", "method": {"name": "r²SCAN+rVV10", "program": "The DFT code and BoltzTraP2 26.3.1", "known_error": "In our tests on 28 metals, its plasma frequencies missed the measured ones by 13% in the median and were mostly too high, most of all in the magnets Fe and FeSn, at 1.7 and 2.6 times the measured."}, "notes": ["BoltzTraP2 interpolated the bands from 980 irreducible k-points. The sums over the Fermi surface are at 300 K, without spin–orbit coupling. The plasma frequency is Drude's, unscreened. All electrons are taken to have one mean free path λ, which isn't calculated. Correlations that make electrons heavier are left out."], "structure": {"cell": {"a": 4.952, "b": 4.984, "c": 19.835}, "sites": [["Ba", "2a", 0, 0, 0], ["Ba", "4j", 0.5, 0, 0.1793], ["Ge", "4i", 0, 0, 0.4339], ["Sb", "4j", 0.5, 0, 0.3614]], "relaxed_in": "r²SCAN+rVV10", "starting_structure": "a calculated one from the Alexandria database"}, "values": {"plasma_frequency_eV": 2.71, "rms_fermi_velocity_1e5_m_per_s": 4.87, "resistivity_times_mean_free_path_1e-16_ohm_m2": 37.9, "lowest_plasma_frequency_eV": 1.7, "highest_plasma_frequency_eV": 3.86, "resistivity_times_mean_free_path_along_best_axis_1e-16_ohm_m2": 23.7, "resistivity_times_mean_free_path_along_worst_axis_1e-16_ohm_m2": 63.5}, "ground_state": {"method": "r²SCAN+rVV10", "program": "dft", "energy_above_hull_meV_per_atom": 137, "magnetic_order": "none"}, "notes_on_the_results": {"notes": ["The plasma frequency is 3.86 eV along a, 2.05 along b and 1.70 along c, with a root mean square of 2.71. On their own k-mesh, these sums have 0.41 states per eV and atom at the Fermi level.", "The resistivity times λ is 23.7 × 10⁻¹⁶ Ω m² along a, 47.1 along b and 63.5 along c, with a harmonic mean of 37.9."]}, "run_times": {"this_property": ["r²SCAN+rVV10 single point with band energies, 7 runs (7 atoms, 240 k-points): from 10 s (bands at 62 k-points) to 33 s (bands at 980 k-points) on 16 vCPUs (Intel Xeon), summing to 2.4 min.", "BoltzTraP2, band interpolation and Boltzmann transport, 4 runs (7 atoms, 4 bands): from 3 s (62 irreducible k-points) to 5 s (980 irreducible k-points) on 4 vCPUs (AMD EPYC), summing to 14 s.", "Together these used 40 vCPU-minutes."]}}